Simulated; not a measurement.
{"formula": "Ba3Lu4O9", "space_group": "R3", "property": "Raman spectrum", "method": {"name": "harmonic modes at Γ, from force constants, Born charges and Raman tensors by perturbation theory in r²SCAN, with Placzek's formula for a powder's areas at 532 nm and 300 K, off resonance", "program": "The DFT code, with our own scripts for the modes, their symmetries and their areas", "known_error": "In our tests on 40 insulators, half of 110 measured Raman lines were met within 1.4%, and nine in ten within 7%; the line of largest area was the one that is measured strongest in 8 of 10 crystals (whose spectra we took from memory), and no efficiency was set against a measured one."}, "notes": ["Strongest means of largest area. Widths aren't calculated, and a narrow line may stand taller.", "Polar modes are given at their transverse frequencies, with only the Raman area that is scattered near those. Their longitudinal and oblique waves scatter at other frequencies, and are left out of the lines, the total and the shares.", "Stability away from Γ wasn't calculated.", "The remaining notes are on the crystal's structure and ground state.", "The gap in r²SCAN is typically 20 to 30% too narrow, by our tests."], "caution": "Some of these results are doubtful; see the notes after them.", "structure": {"cell": {"a": 5.999, "c": 24.866}, "sites": [["Ba", "3a", 0, 0, 0], ["Ba", "3a", 0, 0, 0.1617], ["Ba", "3a", 0, 0, 0.5829], ["Lu", "3a", 0, 0, 0.2987], ["Lu", "3a", 0, 0, 0.4234], ["Lu", "3a", 0, 0, 0.7373], ["Lu", "3a", 0, 0, 0.8623], ["O", "9b", 0.0009, 0.5413, 0.5808], ["O", "9b", 0.0137, 0.4429, 0.0247], ["O", "9b", 0.1133, 0.7645, 0.4684]], "relaxed_in": "r²SCAN", "starting_structure": "a calculated one from the Materials Project"}, "values": {"lines_allowed_by_symmetry": 30, "strongest_line_cm-1": 216, "strongest_line_percent_of_area": 12, "strongest_line_efficiency_1e-9_per_cm_per_sr": 29, "total_efficiency_1e-9_per_cm_per_sr": 240, "lines": [{"frequency_cm-1": 34, "symmetry": "A", "area_percent_of_strongest": null, "kinetic_energy_and_motion": "Ba 86%"}, {"frequency_cm-1": 130, "symmetry": "A", "area_percent_of_strongest": 91, "kinetic_energy_and_motion": "Lu 75%, O 15%"}, {"frequency_cm-1": 146, "symmetry": "E", "area_percent_of_strongest": 50, "kinetic_energy_and_motion": "Lu 62%, Ba 26%"}, {"frequency_cm-1": 167, "symmetry": "E", "area_percent_of_strongest": 52, "kinetic_energy_and_motion": "O 71%, Lu 27%"}, {"frequency_cm-1": 216, "symmetry": "E", "area_percent_of_strongest": 100, "kinetic_energy_and_motion": "O 84%, Lu 15%"}, {"frequency_cm-1": 217, "symmetry": "A", "area_percent_of_strongest": 41, "kinetic_energy_and_motion": "O 83%"}, {"frequency_cm-1": 356, "symmetry": "E", "area_percent_of_strongest": 76, "kinetic_energy_and_motion": "O 100%; stretches Lu–O"}, {"frequency_cm-1": 494, "symmetry": "E", "area_percent_of_strongest": 47, "kinetic_energy_and_motion": "O 99%; stretches Lu–O"}, {"frequency_cm-1": 610, "symmetry": "A", "area_percent_of_strongest": 42, "kinetic_energy_and_motion": "O 99%; stretches Lu–O"}, {"frequency_cm-1": 685, "symmetry": "A", "area_percent_of_strongest": "<1", "kinetic_energy_and_motion": "O 99%; stretches Lu–O"}], "other_lines_cm-1": [75, 87, 107, 111, 115, 123, 142, 179, 183, 184, 196, 237, 254, 282, 332, 411, 424, 454, 518, 567], "optical_modes_by_where_symmetry_allows_them": {"Raman and infrared": "15A + 15E"}, "mean_electronic_permittivity": 4.02}, "ground_state": {"method": "r²SCAN", "program": "dft", "energy_above_hull_meV_per_atom": 0, "magnetic_order": "none"}, "notes_on_the_results": {"notes": ["Of the 30 lines, 10 are described in full. What is described has about 60% of the area, and takes in the 8 strongest above 50 cm⁻¹.", "Its lines under 50 cm⁻¹ aren't counted among the strongest, in the shares or in the efficiencies. They lie close to the laser's own line, and their areas go nearly as the inverse square of an unsure frequency. As calculated, and in percent of the strongest line above 50 cm⁻¹, the area is 21 at 34 cm⁻¹.", "The line at 130 cm⁻¹ is 91% as strong as the strongest, so a small error could make them change places."]}, "run_times": {"this_property": ["r²SCAN DFPT Γ-point phonons, permittivity and Born charges with their ground state (16 atoms, 49 k-points, 64-point k-mesh for the field's response in a reduced basis): 18 min on 16 vCPUs (Intel Xeon).", "r²SCAN DFPT Raman tensors and χ⁽²⁾ with their ground state, 2 runs (16 atoms, 3×3×3 k-mesh, 6×6×6 k-mesh for the field's response in a reduced basis): 34 to 42 min each on 16 vCPUs (AMD EPYC).", "Together these used 25 vCPU-hours."]}}